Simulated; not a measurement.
{"formula": "TiF3", "space_group": "R-3c", "property": "relaxed structure and ground state", "method": {"name": "r²SCAN-L", "program": "VASP 6.6.1", "in_general": "The crystal is relaxed with density functional theory in VASP, a plane-wave PAW code, using r²SCAN-L, a meta-GGA functional that takes the density's Laplacian in place of the orbitals' kinetic energy, with spin. DFT starts from a learned potential's guess (PET-MAD or PET-OMat) where that lies near the starting structure, and from the starting structure too where the guess goes far. A few collinear magnetic orders are tried wherever a moment survives, and the relaxation keeps the starting symmetry unless such an order lowers it. All this is at 0 K, for perfectly ordered crystals, without zero-point energy, spin–orbit coupling, a Hubbard U or long-range dispersion forces. VASP gives the energies, forces and stresses, and our own optimiser moves the atoms and the cell, with the stress corrected for the finite cutoff. With moments it converges badly in VASP at these settings. In our tests on 16 small magnets a tenth of its runs failed, and only four crystals had a result after four or more hours on 16 CPUs. Four elements that it doesn't take here converged in it to energies that seem too low by over 0.1 eV per atom, and a compound could do the same.", "caveats": ["In our tests this functional took one or more elements, which it isn't run on, to energies that seem too low by over 0.1 eV per atom. A compound could do the same."]}, "values": {"volume_Å3_per_atom": 14.1, "density_g_per_cm3": 3.09, "formation_energy_eV_per_atom": -3.484, "band_gap_eV": 0.15, "least_direct_gap_eV": 0.39, "magnetic_order": "antiferromagnetic", "net_spin_moment_μB_per_formula_unit": 0.0, "largest_atomic_spin_moment_μB": 0.69}, "structure": {"cell": {"a": 5.315, "c": 13.831}, "sites": [["Ti", "6b", 0, 0, 0], ["F", "18e", 0.4192, 0, 0.25]], "relaxed_in": "r²SCAN-L", "starting_structure": "a measured one from the Crystallography Open Database", "before_relaxation": {"space_group": "R-3c", "cell": {"a": 5.434, "c": 13.642}, "sites": [["Ti", "6b", 0, 0, 0], ["F", "18e", 0.4397, 0, 0.25]]}}, "measured": ["Measured at an unlisted temperature: a = 5.434 Å and c = 13.642 Å (Hoppe and Becker, Zeitschrift für anorganische und allgemeine Chemie 568, 126, 1989; COD 1540115). The relaxed volume is 3.0% smaller. In the measured cell, the relaxed fractional coordinates put every atom within 0.12 Å of its measured place."], "notes_on_the_results": {"notes": ["Relaxed TiF₃: space group R-3c, 8 atoms in the primitive cell, 14.10 Å³ per atom, 3.09 g/cm³", "Neighbours: Ti has 6 F at 1.97 Å [TiF₆ octahedron]. F has 2 Ti at 1.97 Å (155° apart). The shortest Ti–Ti distance is 3.84 Å.", "DFT ends in this structure both from the starting structure and from a learned potential's guess.", "Formation energy: −3.484 eV per atom, from hcp Ti (space group P6_3/mmc) and F₂ molecules.", "Magnetism: antiferromagnetic, with no net moment. Spins are opposed in 1/3 of the Ti–Ti pairs at 3.84 Å and in 2/3 at 5.31 Å. The spins form alternating (012) layers, 3.8 Å apart. The pairs that F bridges at over 140° are Ti–F–Ti at 3.84 Å (155°), 1/3 opposed. The moments within atomic spheres, whose radii are about 0.4 of each atom's shortest bond and so grow with it, are Ti ±0.69 μB.", "This is the lowest state found from 13 collinear starts. On one structure close to the final one, rougher runs with fewer k-points give the states these energies in meV per Ti, by the share of Ti–Ti pairs that are opposed: this order (1/3 at 3.84 Å and 2/3 at 5.54 Å), −5.8; 2/3 at 3.84 Å and 2/3 at 5.54 Å, −3.3; parallel, 0; 1/3 at 3.84 Å and 1/3 at 5.54 Å, +3.7; all at 3.84 Å and none at 5.54 Å, +139. With each relaxed and with the full k-points, this state lies 13.5 meV per Ti below parallel spins. The list leaves out further states, from +70 up.", "This order strains the crystal by up to 1.1% and shifts atoms by up to 0.06 Å, which is averaged out in the structure above. Before that averaging, Ti has 6 F (2 at 1.94, 2 at 1.97 and 2 at 1.99 Å).", "Band gap (r²SCAN-L): 0.15 eV, indirect. The least direct gap is 0.39 eV. That is in the zone of the magnetic cell, which is twice as large as the crystal's primitive cell and folds its bands."]}, "run_times": {"this_calculation": ["VASP, r²SCAN-L single point, 10 runs (light settings): from 60 s (8 atoms, 5×5×5 k-mesh) to 23 min (16 atoms, 64 k-points, spin-polarised) on 4 vCPUs, summing to 43 min.", "VASP, r²SCAN-L single point, 10 runs (spin-polarised): from 5.4 min (16 atoms, 64 k-points, light settings) to 52 min (16 atoms, 216 k-points) on 16 vCPUs (AMD EPYC), summing to 2.7 h.", "VASP, r²SCAN-L single point, 2 runs (32 atoms, spin-polarised): 71 min (108 k-points) and 2.1 h (100 k-points) on 32 vCPUs (AMD EPYC).", "The learned potential PET-OMat, finite-difference Hessian to precondition DFT's relaxation, 9 runs: from 8 s (8 atoms) to 14 s (16 atoms) on 4 vCPUs, summing to 90 s.", "VASP, r²SCAN-L relaxation, 6 runs (spin-polarised): from 13 min (8 atoms, 4×4×4 k-mesh, 7 steps) to 97 min (16 atoms, 48 k-points, 9 steps) on 16 vCPUs, summing to 4.8 h.", "VASP, r²SCAN-L relaxation (16 atoms, 90 k-points, spin-polarised, 25 steps): 4.7 h on 32 vCPUs (AMD EPYC).", "VASP, r²SCAN-L relaxation, with its SCF unconverged, 2 runs (32 atoms, 50 k-points, spin-polarised): 3.1 to 3.6 h each on 32 vCPUs (AMD EPYC).", "VASP, r²SCAN-L relaxation, with its SCF unconverged (16 atoms, 48 k-points, spin-polarised): 3.4 h on 16 vCPUs (AMD EPYC).", "VASP, check of an input that wasn't run, unfinished: 2 s on 32 vCPUs (AMD EPYC).", "VASP, check of an input that wasn't run, unfinished: 2 s on 16 vCPUs (AMD EPYC).", "VASP, r²SCAN-L relaxation, unfinished (32 atoms, 48 k-points, spin-polarised): 10 h on 32 vCPUs (AMD EPYC).", "VASP, r²SCAN-L single point with band energies (16 atoms, 90 k-points, bands at 221 k-points, spin-polarised): 32 min on 16 vCPUs (AMD EPYC).", "Together these used 972 vCPU-hours."]}}